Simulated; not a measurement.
{"formula": "Pd8In2Sn", "space_group": "C2/m", "property": "relaxed structure and formation energy", "method": {"name": "r²SCAN", "program": "dft", "known_error": "On alloys and other crystals with few anions or none in our tests, it missed measured formation enthalpies by 0.05 eV per atom and volumes by 1.5% on average. Its competing phases and elements may have used any of our builds. Put on one zero, their energies agreed within 0.13 meV per atom in nine of ten, but about one magnetic run in fifty ended in another state."}, "notes": ["A learned potential took the relaxation's first steps, and DFT finished it. No distortion of lower symmetry was looked for, except any that an order of spins or orbitals brings, so the crystal may be unstable against one.", "The values with spin–orbit coupling rest on a further run, with no atom moved. All the others leave it out.", "The hull is built from a list of measured and predicted phases of these elements, in the same method. Most of those were relaxed by a learned potential and then loosely by DFT, which in a few left the potential's cell as it was.", "In our tests the cohesive energies of 22 transition metals missed by 0.4 eV per atom on average, and a compound carries its elements' errors in proportion.", "The states at the Fermi level are averaged over about 0.1 eV.", "A label such as Pd1 counts that element's sites, in the structure's order.", "The formation energy is relative to fcc Pd (ferromagnetic in r²SCAN, unlike the real metal; the moments lower that metal by about 10 meV per Pd atom), tetragonal In and grey Sn.", "Our list of phases has no other structure of this formula, so none was compared.", "r²SCAN puts grey tin, the reference for Sn, about 0.1 eV per atom too far below white tin, the metal (against the real difference in Mehl et al., arXiv:2010.07168). So a metal's formation energy can be about 0.1 eV too high for each Sn atom, as our fit to measured intermetallics also finds, with a wide scatter. That changes its energy above the hull only where elemental Sn is a competing phase."], "structure": {"cell": {"a": 14.284, "b": 4.157, "c": 6.254, "beta": 106}, "sites": [["Pd", "4i", 0.0928, 0, 0.4543], ["Pd", "4i", 0.1747, 0, 0.9155], ["Pd", "4i", 0.3519, 0, 0.8], ["Pd", "4i", 0.4628, 0, 0.2666], ["In", "4i", 0.2838, 0, 0.3429], ["Sn", "2a", 0, 0, 0]], "relaxed_in": "r²SCAN", "before_relaxation": {"source": "a calculated one from the Alexandria database", "space_group": "C2/m", "cell": {"a": 14.48, "b": 4.171, "c": 6.321, "beta": 105.66}, "sites": [["Pd", "4i", 0.0923, 0, 0.4564], ["Pd", "4i", 0.1747, 0, 0.9171], ["Pd", "4i", 0.352, 0, 0.7984], ["Pd", "4i", 0.4629, 0, 0.2665], ["In", "4i", 0.2838, 0, 0.3422], ["Sn", "2a", 0, 0, 0]]}}, "values": {"formation_energy_eV_per_atom": -0.475, "energy_above_hull_meV_per_atom": 44, "cohesive_energy_eV_per_atom": 4.19, "band_gap_eV": 0.0, "states_at_fermi_level_per_eV_per_atom": 0.43, "unenhanced_sommerfeld_coefficient_mJ_per_K2_per_mol_of_atoms": 1.03, "density_g_per_cm3": 11.16, "volume_Å3_per_atom": 16.23, "magnetic_order": "none", "formation_energy_with_spin_orbit_eV_per_atom": -0.471, "band_gap_with_spin_orbit_eV": 0.0, "states_at_fermi_level_with_spin_orbit_per_eV_per_atom": 0.44, "dimensions_of_bonding": 3, "is_polar": false, "nearest_neighbours_Å": {"Pd–Sn": 2.69, "Pd–In": 2.7}, "neighbours": {"Pd1": "1 Sn at 2.78 Å, 3 In (2 at 2.79 and 1 at 3.00 Å) and 8 Pd at 2.80 to 2.96 Å [cuboctahedron]", "Pd2": "1 Sn at 2.69 Å, 3 In (1 at 2.70 and 2 at 2.79 Å) and 8 Pd at 2.80 to 2.97 Å [cuboctahedron]", "Pd3": "3 In (1 at 2.75 and 2 at 2.81 Å), 7 Pd at 2.79 to 2.91 Å and 2 Sn at 2.98 Å [cuboctahedron]", "Pd4": "1 In at 2.73 Å, 9 Pd at 2.79 to 2.96 Å and 2 Sn at 2.81 Å [cuboctahedron]", "In": "10 Pd at 2.70 to 3.00 Å and 2 In at 3.19 Å [cuboctahedron]", "Sn": "12 Pd at 2.69 to 2.98 Å [cuboctahedron]"}, "lowest_mixture_of_other_formulas": [{"formula": "Pd3In", "space_group": "I4/mmm", "share_of_atoms": 0.364, "formation_energy_eV_per_atom": -0.503, "structure_is_from": "the Materials Project"}, {"formula": "Pd3Sn", "space_group": "Pm-3m", "share_of_atoms": 0.364, "formation_energy_eV_per_atom": -0.5, "structure_is_from": "the Materials Project"}, {"formula": "Pd2In", "space_group": "Pnma", "share_of_atoms": 0.273, "formation_energy_eV_per_atom": -0.566, "structure_is_from": "the Materials Project"}], "energy_above_that_mixture_meV_per_atom": 44}, "notes_on_the_results": {"notes": ["No lower state came from starting with parallel spins."]}, "run_times": {"relaxation_and_ground_state": ["The learned potential PET-MAD, first guess at the structure, which DFT may not use (11 atoms): 13 s on 4 vCPUs (AMD EPYC).", "r²SCAN single point, 2 runs (11 atoms): 10 s (200 k-points, light settings) and 12 s (72 k-points, spin-polarised) on 4 vCPUs (AMD EPYC).", "r²SCAN single point, 3 runs (11 atoms): from 10 s (200 k-points, spin-polarised, light settings) to 14 s (540 k-points) on 16 vCPUs (AMD EPYC), summing to 35 s.", "r²SCAN relaxation, 2 runs (11 atoms): 15 s (225 k-points, 6 steps) and 22 s (540 k-points, 5 steps) on 16 vCPUs (AMD EPYC).", "r²SCAN single point with band energies (11 atoms, 240 k-points, bands at 348 k-points): 23 s on 16 vCPUs (AMD EPYC).", "r²SCAN single point with density of states (11 atoms, 135 k-points, 1,080-point k-mesh for the density of states): 14 s on 16 vCPUs (Intel Xeon).", "r²SCAN+SOC single point with density of states (11 atoms, 135 k-points, 1,080-point k-mesh for the density of states): 61 s on 16 vCPUs (AMD EPYC).", "Together these used 48 vCPU-minutes."]}}